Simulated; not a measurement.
{"formula": "KNa(SH)2", "space_group": "C2/m", "property": "refractive index and optical absorption", "method": {"name": "r²SCAN+rVV10 by independent particles, moved to HSE06's gap, without excitons, local fields, phonons or spin–orbit coupling", "program": "dft", "known_error": "In our tests on 54 crystals with direct gaps over 1.2 eV, it missed the refractive index measured below the gap by 3% on average, while Abbe numbers were about a quarter too high, and absorption near the edge was often only half the measured."}, "notes": ["The remaining notes are on the crystal's structure and ground state.", "The gap in r²SCAN+rVV10 is typically 20 to 30% too narrow, by our tests."], "structure": {"cell": {"a": 6.579, "b": 4.416, "c": 7.865, "beta": 90.34}, "sites": [["K", "2a", 0, 0, 0], ["Na", "2c", 0, 0, 0.5], ["H", "4i", 0.4344, 0, 0.7127], ["S", "4i", 0.3611, 0, 0.2734]], "relaxed_in": "r²SCAN+rVV10", "starting_structure": "a calculated one from the Open Quantum Materials Database"}, "values": {"refractive_index_at_long_wavelengths": 1.77, "electronic_permittivity": 3.14, "refractive_index_at_589_nm": 1.81, "refractive_index_at_589_nm_by_polarisation": {"along c": 1.79, "along b": 1.81, "along a": 1.84}, "birefringence_at_long_wavelengths": 0.055, "birefringence_at_589_nm": 0.054, "abbe_number": 27, "onset_of_direct_absorption_at_1_per_μm_eV": 4.4, "onset_above_band_gap_eV": 0.07, "onset_of_direct_absorption_at_10_per_μm_eV": 5.44, "direct_absorption_at_589_nm_per_μm": 0, "efficiency_of_an_ideal_solar_cell_0.5_μm_thick_by_direct_absorption_percent": 0.0}, "ground_state": {"method": "r²SCAN+rVV10", "program": "dft", "energy_above_hull_meV_per_atom": 10, "magnetic_order": "none"}, "notes_on_the_results": {"notes": ["Every transition is moved up by 0.58 eV, which makes the least direct gap 4.33 eV, as in HSE06. That is also its band gap.", "The transition across r²SCAN+rVV10's least direct gap, at Γ, is allowed: its Kane energy 2|p|²/m is 2.48 eV, as a mean over polarisations.", "Some polarisation reaches 1 per μm at 4.33 eV, and at 5.42 eV all of them do, a spread of 1.09 eV. The first polarisation lies along b and the last nearly perpendicular to the bc plane, 90° apart.", "Up to 11 eV, the mean ε₂, smoothed by 0.1 eV, has peaks of 5.1 at 6.8 eV and 4.6 at 9.6 eV.", "The onsets share the error of HSE06's gap. In our tests on crystals other than halides to which it gave 4 to 6 eV, HSE06 missed 14 measured band gaps by 0.4 eV on average, nearly always too narrow, and 28 edges of absorption by as much, either way.", "The remaining notes are on the crystal's structure and ground state.", "The crystal's relaxation began in space group C2 with 6 atoms in the primitive cell, and ended within 0.03 Å of the higher symmetry of space group C2/m."]}, "run_times": {"this_property": ["HSE06 single point with band energies (6 atoms, 50 k-points, bands at 1 k-point): 7 s on 16 vCPUs (Intel Xeon).", "r²SCAN+rVV10 single point with independent-particle optics (6 atoms, 147 k-points, 39 bands, k·p interpolation between the k-points): 23 s on 4 vCPUs (Intel Xeon).", "r²SCAN+rVV10 single point with independent-particle optics (6 atoms, 147 k-points, 1 k-point for the optics, 13 empty bands): 19 s on 4 vCPUs (Intel Xeon).", "Together these used 4.7 vCPU-minutes."]}}